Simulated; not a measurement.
{"fragment": "N2", "formula": "N2", "face": "Ni(111)", "about": "Part of a network of reactions for the thermal atomic layer deposition of Ni on itself. The slab was cut from the crystal at rev-vdW-DF2's lattice (a = 3.497 Å), and is 6.1 Å thick, with its lowest 50% of atoms held. It's a magnet in rev-vdW-DF2, with up to 0.7 μB on an atom, and the learned potentials that proposed its structures take no spin. In rev-vdW-DF2's tests of this slab with Cl, CO and an adatom, a finer k-mesh than the energies' moved an energy of adsorption by up to 0.01 eV (0.8%), a wider cell (where the site was the same) by 0.007 eV (0.4%), and more held layers by 0.01 eV (0.6%), where the percentages are of those energies' mean size. r²SCAN+rVV10 makes the clean slab a stronger magnet than rev-vdW-DF2 does (0.81 μB an atom against 0.65), and can stand apart on it: counted from CH₄ and H₂, it puts a C atom 0.48 eV higher, against at most 0.13 on the pure metals without spin.", "method": "Plane-wave PAW DFT. rev-vdW-DF2 made the structures and vibrations, from starts that learned potentials proposed, and r²SCAN+rVV10, optB88-vdW and RPBE are single points on those structures. optB88-vdW is close kin to rev-vdW-DF2, so their agreement shows little, and RPBE has no dispersion, so it binds large fragments too weakly. A star marks what is adsorbed. Each fragment is alone in its cell on a clean face, where a film that grows is crowded and rough. Energies are electronic, with no zero-point energy unless they say so. The slab is Ni64, with its lowest 32 atoms held, in a cell of 0.85 nm² by 22.5 Å, with a dipole correction. Its k-mesh is 2×2 shifted for structures and 3×3 shifted for energies, which are extrapolated from a Gaussian smearing of 0.2 eV. Each energy had a search for lower electronic states. rev-vdW-DF2's also tested for a magnet, and the other methods have spin only where it found one. Free molecules and solids were relaxed in rev-vdW-DF2 too, in cells and meshes of their own, and each method has one cutoff for them and the slab. Atoms count as bonded within 1.22 times the sum of their covalent radii plus 0.1 Å, and hollows of different stacking aren't told apart. Wavenumbers are with the slab held still, so by the reduced mass the stretch of a bond to one of its atoms is too low, by up to about half where that atom is much the lighter.", "search": "The learned potential PET-MAD relaxed 40 starts, which were made by docking it at random sites. It then tried 16 changes to the lowest. Another learned potential relaxed 48 more starts. DFT relaxed 5 of the proposed structures.", "known_errors": ["Against 9 binding energies of H, O and small molecules on Ru, Rh and Ir, derived from measurements, the mean absolute error was 0.33 eV (29% of the mean size) in rev-vdW-DF2, 0.49 (43%) in r²SCAN+rVV10, 0.33 (29%) in optB88-vdW and 0.29 (25%) in RPBE. In rev-vdW-DF2, all of them were too strong. RPBE's error is mostly that of NH₃ and two alkanes, which it binds too weakly or not at all. In rev-vdW-DF2, 7 differences between them of over 0.2 eV (0.61 on average) were 25% off, and 100% had the right sign. So rev-vdW-DF2 missed our pass mark (0.2 eV and 25%, with differences under 50% off and 85% right in sign). Trends between faces are barely tested. No measured case had a halogen, a precursor or a large ligand, or was on Mo or a compound.", "A random 75 early fragments were searched again, about three times as hard and from another seed. In rev-vdW-DF2 that found a state over 0.1 eV lower (3% of a mean formation energy) in 6 of them, by at most 0.8 eV. The larger ones among them had had about 50 to 65 starts on PET-MAD, where later ones have 112."], "adsorption_energy_eV": {"reaction": "N2(g) → N2*", "rev-vdW-DF2": -0.53, "r²SCAN+rVV10": -0.59, "optB88-vdW": -0.53, "RPBE": -0.09, "range": "0.50 eV, 115% of their mean size (0.06 eV without RPBE)", "signs": "agree"}, "formation_energy_eV": {"reaction": "2 NH3(g) → N2* + 3 H2(g)", "rev-vdW-DF2": 1.15, "r²SCAN+rVV10": 1.4, "optB88-vdW": 1.01, "RPBE": 1.52, "range": "0.51 eV, 40% of their mean size (0.39 eV without RPBE)", "signs": "agree"}, "desorption": {"about": "Whole, by detailed balance with an ideal gas, assuming that every collision sticks with no barrier, on 15 sites a nm². It may react sooner. The adsorbate's atoms vibrate harmonically on a rigid slab, with imaginary modes and those under 50 cm⁻¹ raised to that, which understates the entropy of what is loosely bound.", "°C": [200, 300, 400], "rev-vdW-DF2_zero_point_change_on_adsorbing_eV": 0.05, "free_energy_of_adsorption_at_10_Pa_eV": {"rev-vdW-DF2": [0.55, 0.77, 0.98], "r²SCAN+rVV10": [0.5, 0.71, 0.92], "optB88-vdW": [0.55, 0.76, 0.98]}, "log10_rate_constant_per_s": {"rev-vdW-DF2": [10.0, 10.9, 11.4], "r²SCAN+rVV10": [9.5, 10.4, 11.0], "optB88-vdW": [10.0, 10.9, 11.4], "range": [0.5, 0.5, 0.4]}, "unbound_at_this_structure_or_too_weakly_bound_for_a_rate_in": ["RPBE"]}, "in_rev-vdW-DF2": {"bonded": "N to 1 Ni", "bonds_to_the_slab_Å": {"N2–Ni(s)": [1.8]}, "own_bonds_Å": {"N1–N2": 1.12}, "bader_charge_e": -0.19, "bader_charges_e": {"N1": 0.06, "N2": -0.25}, "work_function_eV": {"clean": 5.33, "with_it": 5.3}, "d_band_centre_of_the_bonded_atoms_when_clean_eV": -1.46, "moment_of_the_cell_μB": {"clean": 41.45, "with_it": 41.07}, "largest_move_of_a_slab_atom_Å": 0.18, "wavenumbers_cm-1": "57 58 303 306 331 2171", "poses_and_their_eV_above_it_on_the_structures_mesh": [["N to 1 Ni", 0.0], ["N to 2 Ni", 0.3], ["N to 3 Ni", 0.34], ["no bond to the slab", 0.45]], "structure_Å": "N1 0.00 0.00 3.10; N2 0.00 0.00 1.98; Ni(s) -0.01 0.01 0.18"}, "run_times": ["a search for a fragment's poses with the learned potential PET-MAD (66 atoms): 131 s on 16 vCPUs (Intel Xeon).", "relaxations with a learned potential, and not DFT (66 atoms): 6 s on one shared H100.", "rev-vdW-DF2 relaxation of a slab, 6 runs (64 to 66 atoms): 78 to 393 s each on 16 vCPUs (AMD EPYC, Intel Xeon).", "rev-vdW-DF2 single point on a slab, with a search for lower electronic states, 3 runs (64 to 66 atoms): 145 to 216 s each on 16 vCPUs (AMD EPYC, Intel Xeon).", "r²SCAN+rVV10 single point on a slab, with a search for lower electronic states, 2 runs (64 to 66 atoms): 550 to 859 s each on 16 vCPUs (AMD EPYC, Intel Xeon).", "optB88-vdW single point on a slab, with a search for lower electronic states, 2 runs (64 to 66 atoms): 158 to 490 s each on 16 vCPUs (AMD EPYC, Intel Xeon).", "RPBE single point on a slab, with a search for lower electronic states, 2 runs (64 to 66 atoms): 233 to 316 s each on 16 vCPUs (Intel Xeon).", "rev-vdW-DF2 force constants of an adsorbate by finite differences in the DFT code (66 atoms): 305 s on 16 vCPUs (AMD EPYC)."]}